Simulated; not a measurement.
{"formula": "Ca2MgRh5Si2", "space_group": "P4/mbm", "property": "Bader charges", "method": {"name": "r²SCAN, with Bader's analysis of the density", "program": "our DFT code", "known_error": "In our tests on over 100 crystals, our DFT code's and VASP's mean charges of an element differed by 0.01 e in the median, and by about 0.3 e at most, in perchlorates, where our DFT code's match a calculation with all the electrons."}, "notes": ["Sites are numbered by element in the order of the structure's list, and are given only where an element's atoms differ by 0.05 e or more.", "A Bader charge is not an oxidation state: in a salt it's usually smaller, and in an alloy it also counts how the atoms share the space.", "Our own script averages the atoms' charges, and gives any maximum of the density on a bond between two like atoms of a non-metal or metalloid to those atoms.", "Electrons between the atoms, as in an electride, count as an atom's unless the density has a maximum there."], "values": {"mean_charges_e": {"Ca": 1.35, "Mg": 1.55, "Rh": -1.2, "Si": 0.87}, "charges_of_unlike_sites_e": {"Rh1": -0.95, "Rh2": -1.26}, "mean_basin_volumes_Å3": {"Ca": 12.1, "Mg": 6.0, "Rh": 22.5, "Si": 10.2}}, "structure": {"cell": {"a": 10.019, "c": 3.249}, "sites": [["Ca", "4g", 0.1737, 0.6737, 0], ["Mg", "2a", 0, 0, 0], ["Rh", "2c", 0, 0.5, 0.5], ["Rh", "8j", 0.0685, 0.2153, 0.5], ["Si", "4g", 0.3738, 0.8738, 0]], "relaxed_in": "r²SCAN", "starting_structure": "a calculated one from the Alexandria database"}, "ground_state": {"method": "r²SCAN", "program": "our DFT code", "energy_above_hull_meV_per_atom": 5, "magnetic_order": "none"}, "run_times": {"this_property": ["Our DFT code, r²SCAN single point with Bader charges (20 atoms, 288 k-points): 22 s on 16 vCPUs (AMD EPYC)."]}}